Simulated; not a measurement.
{"formula": "Ce3Ni2Ga2", "space_group": "Pbcm", "property": "magnetic ground state among collinear orders", "method": {"name": "r²SCAN", "program": "dft", "known_error": "On compounds of Ce, Yb and the actinides in our tests, it told rightly whether a magnet has a net moment or is an antiferromagnet in 29 of 41, and gave moments to 30 of 43 that have no magnetic order. Its competing phases and elements may have used any of our builds. Put on one zero, their energies agreed within 0.13 meV per atom in nine of ten, but about one magnetic run in fifty ended in another state."}, "notes": ["The moments are spins alone, and a site's is that within a sphere whose radius is about 0.4 of its atom's shortest bond.", "A label such as Ce1 counts that element's sites, in the structure's order.", "The polarisation is averaged over about 0.1 eV.", "r²SCAN leaves the 4f electron of trivalent Ce at the Fermi level, which can make an insulator a metal. A partly filled 4f shell has several states in r²SCAN, and a calculation can end in one that is up to 0.1 eV per atom above the lowest.", "r²SCAN can give a metal moments that are too large, or that the real one lacks, and can choose the wrong order.", "The moment on Ce is the spin alone, without the orbital moment, which opposes the spin and is usually larger."], "caution": "Some of these results are doubtful; see the notes after them.", "structure": {"cell": {"a": 5.64, "b": 8.128, "c": 12.753}, "sites": [["Ce", "4d", 0.1494, 0.2445, 0.25], ["Ce", "8e", 0.3419, 0.5983, 0.0943], ["Ni", "8e", 0.1148, 0.5352, 0.5873], ["Ga", "4c", 0.1495, 0.25, 0], ["Ga", "4d", 0.3408, 0.8932, 0.25]], "relaxed_in": "r²SCAN", "starting_structure": "a calculated one from the Materials Project"}, "values": {"magnetic_order": "ferromagnetic", "kind_of_order_is_decided_in_this_method": false, "net_moment_μB_per_formula_unit": 3.0, "magnetisation_T": 0.24, "site_moments_μB": {"Ce1": 0.9, "Ce2": 0.81, "Ni": -0.05}, "spin_polarisation_at_fermi_level_percent": 49, "list_of_orders": [{"order": "parallel spins", "energy_meV_per_magnetic_atom": 0}, {"order": "spins opposed in all of the Ce2–Ce2 pairs at 3.39 Å, all at 3.44 Å and none of the Ce1–Ce2 pairs at 3.61 Å", "energy_meV_per_magnetic_atom": 0.9}, {"order": "spins opposed in half of the Ce2–Ce2 pairs at 3.39 Å, half at 3.44 Å and none of the Ce1–Ce2 pairs at 3.61 Å", "energy_meV_per_magnetic_atom": 2.7}]}, "ground_state": {"method": "r²SCAN", "program": "dft", "energy_above_hull_meV_per_atom": 40}, "notes_on_the_results": {"notes": ["By their coarse meshes of k-points, the list's energies can be several meV off.", "The magnetic order is undecided, since the lowest states are too close to rank with confidence. One of them has opposed spins and no net moment, and the values are for another.", "This is the lowest state found from 65 collinear starts. The list's distances and energies, per Ce, are from rougher runs with fewer k-points, on the structure relaxed from parallel spins. With the two compared states relaxed and with the full k-points, the best other state lies 0.1 meV per Ce higher. The list leaves out further states, from +3.0 up."]}}